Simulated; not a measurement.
{"formula": "CsAs3O8", "space_group": "C2/c", "property": "electronic permittivity and Born charges", "method": {"name": "HSE06 perturbation theory, with the ions held, on the structure from r²SCAN", "program": "dft", "known_error": "In our tests of HSE06 on 19 crystals without moments, the electronic permittivity was typically 2% from the measured one, and at worst 35% too low."}, "notes": ["Those differ slightly, which adds to the error of any difference between the runs, and can by itself fail a check.", "The indices and the reflectance, at normal incidence, hold well below the gap and above the vibrations, and the polarisability is by Clausius and Mossotti's relation. A single permittivity is a mean over directions, and the single index and the reflectance follow from the mean electronic permittivity. The principal indices are listed lowest first, and the birefringence is their spread.", "Tensors have x along a and y in the plane of a and b, and a Born tensor is that of the atom at its site's listed position, with a row for each direction of the field. An element's sites are numbered in the structure's order.", "The structure's stability wasn't tested in HSE06.", "The remaining notes are on the crystal's structure and ground state.", "The gap in r²SCAN is typically 20 to 30% too narrow, by our tests."], "caution": "Some of these results are doubtful; see the notes after them.", "structure": {"cell": {"a": 8.566, "b": 11.747, "c": 7.625, "beta": 112.7}, "sites": [["Cs", "4e", 0, 0.0763, 0.25], ["As", "4e", 0, 0.4311, 0.25], ["As", "8f", 0.1222, 0.3267, 0.9284], ["O", "8f", 0.1038, 0.3244, 0.68], ["O", "8f", 0.1131, 0.3417, 0.1707], ["O", "8f", 0.1403, 0.4896, 0.9272], ["O", "8f", 0.1504, 0.1734, 0.9702]], "relaxed_in": "r²SCAN", "starting_structure": "a measured one from the Crystallography Open Database"}, "values": {"electronic_permittivity": 2.94, "refractive_index": 1.71, "principal_refractive_indices": [1.687, 1.726, 1.729], "birefringence": 0.043, "reflectance_below_the_gap": 0.069, "electronic_polarisability_Å3_per_formula_unit": 16.6, "electronic_permittivity_tensor": [[2.85, 0, -0.01], [0, 2.98, 0], [-0.01, 0, 2.99]], "born_charges_e": [{"site": "Cs", "mean": 1.39, "tensor": [[1.54, 0, -0.02], [0, 1.41, 0], [0.04, 0, 1.23]]}, {"site": "As1", "mean": 3.69, "tensor": [[3.3, 0, -0.51], [0, 4.04, 0], [-1.25, 0, 3.74]]}, {"site": "As2", "mean": 4.39, "tensor": [[3.72, -1.08, -0.06], [-0.86, 4.57, 0.14], [0.17, -0.84, 4.87]]}, {"site": "O1", "mean": -1.59, "tensor": [[-1.43, -0.03, -0.26], [0.1, -1.19, 0.21], [-0.22, 0.03, -2.15]]}, {"site": "O2", "mean": -1.87, "tensor": [[-1.82, 0.64, 1.01], [0.67, -1.55, -0.6], [1.04, -0.44, -2.25]]}, {"site": "O3", "mean": -1.72, "tensor": [[-1.11, 0.16, -0.14], [0.25, -2.51, 0.48], [-0.13, 0.45, -1.54]]}, {"site": "O4", "mean": -1.75, "tensor": [[-1.78, 0.5, -0.29], [0.41, -2.04, 0.26], [-0.25, 0.45, -1.42]]}]}, "ground_state": {"method": "r²SCAN", "program": "dft", "energy_above_hull_meV_per_atom": 0, "magnetic_order": "none"}, "notes_on_the_results": {"notes": ["The field's k-mesh was a little too coarse. So HSE06's response is corrected by two thirds of the change that r²SCAN shows from that mesh to a converged one, since HSE06's electronic permittivity changed by about that share in our tests. Uncorrected, the mean electronic permittivity is 2.92."]}, "run_times": {"this_property": ["HSE06 single point (24 atoms, 8 k-points): 17 s on 16 vCPUs (AMD EPYC).", "HSE06 DFPT permittivity and Born charges with their ground state (24 atoms, 8 k-points): 12 min on 16 vCPUs (AMD EPYC).", "r²SCAN DFPT permittivity and Born charges with their ground state (24 atoms, 8 k-points): 77 s on 16 vCPUs (AMD EPYC).", "r²SCAN DFPT permittivity and Born charges with their ground state (24 atoms, 30 k-points, further k-points of its own for the field's response): 96 s on 4 vCPUs (Intel Xeon Platinum 8488C).", "Together these used 3.8 vCPU-hours."]}}